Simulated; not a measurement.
{"property": "core-level binding energies and their shifts (XPS)", "surface": "bare wurtzite ZnO(10-10)", "species": "BCl3 (boron trichloride), after a reaction on the surface. It is split into BCl2 (bonded to the surface's O and Zn) and Cl (bonded to the surface's Zn). Within the adsorbate 1 B–Cl bond opened.", "series": ["Core levels of the products of the adsorption of chlorinating gases on bare wurtzite ZnO(10-10), changing the gas", "Core levels of the products of the adsorption of the compounds MCl3 on bare wurtzite ZnO(10-10), changing the central atom M", "Core levels of the products of the adsorption of BCl3 on the bare nonpolar faces of hexagonal semiconductors, changing the compound", "Core levels of the products of the adsorption of BCl3 on bare oxides, changing the oxide", "Core levels of the products of the adsorption of BCl3 on wurtzite ZnO(10-10), changing how the surface is ended"], "slab": "The slab was cut from the bulk crystal, with 4 bilayers, of which the lowest 2 are held. Its back is bare and relaxed. Here its cell has 64 Zn, 64 O, B and 3 Cl in all, on 1.34 nm², which makes 0.75 of the added species per nm².", "definition": "A binding energy is the energy that takes one electron out of that atom's core shell, with the other electrons relaxed and the nuclei held, as in the main line of an X-ray photoelectron spectrum (XPS). It counts from the clean face's vacuum level, with the substrate's own lines held where they are on the clean face, as spectra are aligned in practice. A measured spectrum counts from the sample's Fermi level, and so lies several eV lower, so it's the distances between the lines here, the substrate's included, that compare with one. A shift is this line less the other, so that a positive one is a higher binding energy. Its initial-state part is the change in the depth of the shell's Kohn–Sham level without a hole, and its final-state part is the rest, which is negative where the hole is better screened. Satellites, multiplets and vibrations are left out.", "method": "Plane-wave PAW DFT in VASP 6.6.1, in r²SCAN, HSE06 and PBEsol, all on that one structure, with a cutoff of 450 eV, real-space projectors, Gaussian smearing of 0.05 eV, the Γ point, and the Coulomb kernel cut off across the vacuum. The PAW files are Zn, O, B and Cl_GW. Each energy is the difference of two self-consistent total energies, with and without the hole (ΔSCF). The hole is spherical and has no spin, and the rest of the core is frozen. The runs have no spin. The electron leaves the slab. Our own classical correction turns the thin slab, with a hole in every cell, into a thick solid with one hole. It treats the hole as a charge in a layered dielectric (after Komsa and Pasquarello, Phys. Rev. Lett. 110, 095505, 2013), whose permittivity is the slab's own answer to a field in r²SCAN. With a hole the bands' fillings are held, with few or no empty bands, so VASP's warnings of too few bands and of their order are expected. The energy is minimised until a step gains under 3 meV, or for at most 16 steps (twice, if those still gain over 30), in PBEsol from the ground state's orbitals, and then in each other functional from the last one's. That aims at the state which grows out of the ground state, though where the hole pulls an empty level down, electrons can drift into it. Charges are Bader's, from critic2, and count the hole's own. They're only a rough guide to a shift, since a hole makes its atom's basin swell, and the border between two atoms of one element moves easily. So a species' gain of Bader electrons overstates what the hole draws from the slab, most of all where its atom is bonded to the surface. A bond here is a distance within about 0.4 Å of the sum of two covalent radii.", "scale": "The calculation gives only differences, so each functional is made to match one measured line of each element, which no shift depends on: B 1s at 199.98 eV in BCl3 gas (as given by Beach, 1985); Cl 2p3/2 at 207.39 eV in HCl gas (as given by Beach, 1985); Zn 2p3/2 at 1021.8 eV from the Fermi level in zinc (as given by the X-Ray Data Booklet), with HSE06 made to match r²SCAN on ZnMe2 gas instead; O 1s at 539.9 eV in H2O gas (as given by Ozaki et al., 2016). ", "known_errors": "Our lab check was on OH, water and small molecules on oxides, half of them on TiO₂. r²SCAN missed 14 measured shifts between two lines of one element in one sample by 0.30 eV on average, or 11% of their mean size (HSE06 by 0.31 eV and PBEsol by 0.29 eV), and by 1.1 at most, and had the right sign in 14 of the 14 of 0.2 eV or more. It missed 4 distances between lines of unlike elements by 0.34 eV on average, or 0.16% (HSE06 by 0.26 eV and PBEsol by 0.53 eV), and by 0.5 at most. That met our own marks. It had no case like this one, with such a species on this sort of substrate, so these values' errors may be larger. The scale of Zn is set in a metallic crystal, and carries over to other materials less well. On such scales r²SCAN's binding energies of gases were off from measurements by -0.1 to +0.1 eV for Sn, -1.2 to -0.3 eV for Ti, -1.1 to -0.3 eV for Cr, +0.3 to +0.4 eV for Fe and +0.2 to +0.9 eV for Co (at most 0.3%), and no other element was tested. A distance between such a line and another element's has that error too, and shifts between like compounds should be surer. On the molecules by which we chose the PAW files, r²SCAN's shifts differed on average from those of all-electron PySCF, whose whole core relaxes, by 0.10 eV for B (3%; 5 molecules; 0.12 eV in the final-state part alone), 0.09 eV for Cl (3%; 7 molecules; 0.03 eV in the final-state part alone), 0.14 eV for Zn (6%; 3 molecules; 0.29 eV in the final-state part alone) and 0.03 eV for O (2%; 8 molecules; 0.05 eV in the final-state part alone). In tests on a few insulators and semiconductors, a line moved by 0.03 eV on average and 0.16 at most with the holes twice as far apart, at the same coverage (21 holes, in PBEsol); by 0.03 eV on average and 0.10 at most with a thicker slab (9 holes, in PBEsol); by 0.01 eV on average and 0.08 at most with a finer k-mesh (15 holes, in PBEsol); by 0.03 eV on average and 0.13 at most with a cutoff of 600 eV and exact projectors (9 holes, in r²SCAN). Between our thin slabs of one compound, the distance of the substrate's own lines from each other varies by up to about 0.4 eV (0.7 in SrTiO₃). No shift of a surface species from a free molecule was checked against measurements, and such a one also has the error of the face's vacuum level. The lines are for this coverage, and include the field of the species in the other cells. In three PBEsol tests outside metals, a quarter of the coverage moved a line by 0.14 to 0.37 eV, or 14 to 27% of the species' change to the vacuum level. A line also depends on its structure: bonds 0.02 Å shorter moved one molecule's Hf 4f by 0.22 eV.", "substrate": {"about": "Its own lines are of a hole on one atom near the clean slab's middle, which is only 5 Å under its outermost atoms, moved by their initial-state shifts to the mean of that element's atoms there.", "binding_energy_eV": {"Zn 2p3/2": {"r²SCAN": 1026.1, "HSE06": 1026.16, "PBEsol": 1026.03}, "O 1s": {"r²SCAN": 535.47, "HSE06": 535.37, "PBEsol": 535.62}}, "electronic_permittivity_in_the_slab's_middle_in_r²SCAN": 4.6, "change_of_the_vacuum_level_from_the_clean_face's_in_r²SCAN_eV": 0.12}, "lines": [{"line": "B 1s", "atom": "B1", "which_is": "B in BCl2, bonded to 2 Cl, and to O of the surface", "atoms_like_it_with_itself": 1, "bond_lengths_ang": {"Cl": [1.75, 1.82], "surface O": [1.33]}, "height_over_the_clean_face's_outermost_heavy_atom_ang": 1.4, "doubt": "Its energy was slow to settle, probably as electrons drifted into a level that the hole pulls down. So every functional's value may include some or all of that transfer, and a measured line may be split, or lie higher. ", "binding_energy_eV": {"r²SCAN": 198.5, "HSE06": 198.62, "PBEsol": 198.39}, "shifts": [{"from": "free BCl3's B bonded to 3 Cl", "eV": {"r²SCAN": -1.48, "HSE06": -1.36, "PBEsol": -1.59}, "initial-state_part_in_r²SCAN_eV": -0.09, "final-state_part_in_r²SCAN_eV": -1.39}], "in_r²SCAN": {"bader_charge_without_and_with_the_hole_e": [2.16, 1.14], "species'_gain_of_bader_electrons_with_the_hole": 0.69, "correction_for_the_hole's_images_already_included_eV": 2.55}}, {"line": "Cl 2p3/2", "atom": "Cl2", "which_is": "Cl, bonded to 2 Zn of the surface", "atoms_like_it_with_itself": 1, "bond_lengths_ang": {"surface Zn": [2.3, 2.4]}, "height_over_the_clean_face's_outermost_heavy_atom_ang": 1.8, "binding_energy_eV": {"r²SCAN": 203.77, "HSE06": 203.74, "PBEsol": 203.8}, "shifts": [{"from": "free BCl3's Cl bonded to B", "eV": {"r²SCAN": -3.11, "HSE06": -3.15, "PBEsol": -3.07}, "initial-state_part_in_r²SCAN_eV": -1.24, "final-state_part_in_r²SCAN_eV": -1.87}], "in_r²SCAN": {"bader_charge_without_and_with_the_hole_e": [-0.61, 0.06], "species'_gain_of_bader_electrons_with_the_hole": 0.3, "correction_for_the_hole's_images_already_included_eV": 2.6}}, {"line": "Cl 2p3/2", "atom": "Cl3", "which_is": "Cl in BCl2, bonded to B, and to Zn of the surface", "atoms_like_it_with_itself": 1, "bond_lengths_ang": {"B": [1.82], "surface Zn": [2.53]}, "height_over_the_clean_face's_outermost_heavy_atom_ang": 2.0, "binding_energy_eV": {"r²SCAN": 206.01, "HSE06": 206.07, "PBEsol": 205.89}, "shifts": [{"from": "free BCl3's Cl bonded to B", "eV": {"r²SCAN": -0.87, "HSE06": -0.82, "PBEsol": -0.98}, "initial-state_part_in_r²SCAN_eV": 0.68, "final-state_part_in_r²SCAN_eV": -1.55}], "in_r²SCAN": {"bader_charge_without_and_with_the_hole_e": [-0.68, 0.03], "species'_gain_of_bader_electrons_with_the_hole": 0.21, "correction_for_the_hole's_images_already_included_eV": 2.64}}, {"line": "Cl 2p3/2", "atom": "Cl4", "which_is": "Cl in BCl2, bonded to B", "atoms_like_it_with_itself": 1, "bond_lengths_ang": {"B": [1.75]}, "height_over_the_clean_face's_outermost_heavy_atom_ang": 2.5, "binding_energy_eV": {"r²SCAN": 205.65, "HSE06": 205.7, "PBEsol": 205.55}, "shifts": [{"from": "free BCl3's Cl bonded to B", "eV": {"r²SCAN": -1.22, "HSE06": -1.2, "PBEsol": -1.31}, "initial-state_part_in_r²SCAN_eV": 0.11, "final-state_part_in_r²SCAN_eV": -1.33}], "in_r²SCAN": {"bader_charge_without_and_with_the_hole_e": [-0.69, 0.04], "species'_gain_of_bader_electrons_with_the_hole": 0.2, "correction_for_the_hole's_images_already_included_eV": 2.73}}, {"line": "Zn 2p3/2", "atom": "Zn5", "which_is": "surface Zn bonded to 3 O, and to Cl of the species", "atoms_like_it_with_itself": 1, "bond_lengths_ang": {"O": [1.9, 1.99, 1.99], "species Cl": [2.4]}, "height_over_the_clean_face's_outermost_heavy_atom_ang": 0.0, "binding_energy_eV": {"r²SCAN": 1026.41, "HSE06": 1026.47, "PBEsol": 1026.32}, "shifts": [{"from": "the substrate's own line", "eV": {"r²SCAN": 0.3, "HSE06": 0.3, "PBEsol": 0.29}, "initial-state_part_in_r²SCAN_eV": 0.16, "final-state_part_in_r²SCAN_eV": 0.14}], "in_r²SCAN": {"bader_charge_without_and_with_the_hole_e": [1.26, 1.83], "correction_for_the_hole's_images_already_included_eV": 2.41}}, {"line": "Zn 2p3/2", "atom": "Zn6", "which_is": "surface Zn bonded to 3 O, and to Cl of the species", "atoms_like_it_with_itself": 2, "bond_lengths_ang": {"O": [1.85, 1.94, 1.96], "species Cl": [2.53]}, "height_over_the_clean_face's_outermost_heavy_atom_ang": -0.2, "binding_energy_eV": {"r²SCAN": 1026.78, "HSE06": 1026.87, "PBEsol": 1026.67}, "shifts": [{"from": "the substrate's own line", "eV": {"r²SCAN": 0.68, "HSE06": 0.7, "PBEsol": 0.64}, "initial-state_part_in_r²SCAN_eV": 0.64, "final-state_part_in_r²SCAN_eV": 0.04}], "in_r²SCAN": {"bader_charge_without_and_with_the_hole_e": [1.24, 1.82], "range_of_the_like_atoms'_initial-state_shifts_from_this_one_eV": [0.0, 0.31], "correction_for_the_hole's_images_already_included_eV": 2.41}}, {"line": "O 1s", "atom": "O7", "which_is": "surface O bonded to 3 Zn, and to B of the species", "atoms_like_it_with_itself": 1, "bond_lengths_ang": {"Zn": [2.13, 2.16, 2.22], "species B": [1.33]}, "height_over_the_clean_face's_outermost_heavy_atom_ang": 0.1, "binding_energy_eV": {"r²SCAN": 537.5, "HSE06": 537.5, "PBEsol": 537.49}, "shifts": [{"from": "the substrate's own line", "eV": {"r²SCAN": 2.04, "HSE06": 2.12, "PBEsol": 1.87}, "initial-state_part_in_r²SCAN_eV": 1.28, "final-state_part_in_r²SCAN_eV": 0.76}], "in_r²SCAN": {"bader_charge_without_and_with_the_hole_e": [-1.49, -0.91], "correction_for_the_hole's_images_already_included_eV": 2.51}}], "agreement_of_the_functionals": {"shifts_whose_sign_they_agree_on": 7, "shifts_whose_sign_they_disagree_on": 0, "their_mean_span": "0.13 eV, or 9% of the shifts' mean size"}, "clean_face's_top_atoms'_binding_energies_in_r²SCAN_eV": ["O bonded to 3 Zn, 0.0 Å deep: 534.74", "Zn bonded to 3 O, 0.3 Å deep: 1026.92", "Zn bonded to 4 O, 0.8 Å deep: 1025.75", "O bonded to 4 Zn, 1.0 Å deep: 535.83"], "structure": {"about": "In Å, with z along the outward normal. The atoms with lines are numbered, and the rest of the species and the slab's nearest atoms follow.", "cell_ang": [[12.903, 0.0, 0.0], [0.0, 10.392, 0.0], [0.0, 0.0, 22.0]], "atoms": ["B1 0.00 0.00 0.00", "Cl2 1.96 -2.81 0.45", "Cl3 0.42 1.67 0.58", "Cl4 -0.88 -0.98 1.16", "Zn5 3.44 -2.31 -1.37", "Zn6 0.36 3.01 -1.56", "O7 0.30 -0.39 -1.23", "O 0.35 4.86 -1.44", "O 3.52 -0.41 -1.39", "O 1.91 2.16 -2.37", "O -1.25 2.21 -2.34", "O 1.94 -2.98 -2.49", "O 5.09 -2.98 -2.24", "Zn 2.03 0.22 -2.31", "Zn -1.41 0.28 -2.38", "Zn 0.47 -2.60 -1.29", "Zn -1.28 5.45 -2.22", "Zn 1.98 5.45 -2.27", "O -1.19 -2.94 -2.22", "Zn 5.15 0.18 -2.18", "Zn 1.94 2.84 -4.26", "Zn -1.27 2.89 -4.25", "O -2.88 -0.35 -1.39", "Zn 3.54 2.96 -1.75", "Zn -2.88 3.03 -1.74", "Zn 5.15 5.44 -2.18", "Zn 5.13 -2.37 -4.17", "Zn 1.95 -2.35 -4.29", "O -1.26 -0.42 -4.17", "O 3.55 4.77 -1.42", "Zn 6.75 -2.22 -1.70"]}, "run_times": ["the ground state of a slab in VASP, in PBEsol and then r²SCAN and then HSE06, with its answer to a field (132 atoms): 2,822 s on 16 vCPUs (AMD EPYC).", "a core hole of a slab in VASP, in PBEsol and then r²SCAN and then HSE06, 7 runs (132 atoms): 1,735 to 3,864 s each on 16 vCPUs (AMD EPYC, Intel Xeon)."]}